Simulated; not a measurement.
{"formula": "C8H16MnN6O8", "space_group": "P2_1/c", "property": "band gap", "method": {"name": "HSE06, without phonons or spin–orbit coupling", "program": "dft"}, "notes": ["The least direct gap is taken within one spin.", "Excitations within a partly filled d shell can absorb light far below this gap.", "Coordinates of k are in the reciprocal axes of the conventional cell.", "The remaining notes are on the crystal's structure and ground state.", "r²SCAN+rVV10 can choose the wrong magnetic order, or give one to a crystal that really has none."], "caution": "The crystal's structure or ground state is in some doubt; see the notes after the results.", "values": {"band_gap_eV": 4.71, "gap_type": "between opposite spins", "valence_top_at": "zone-boundary point k = (0.5, 0, 0)", "conduction_bottom_at": "Γ", "least_direct_gap_eV": 4.78, "least_direct_gap_at": "Γ"}, "structure": {"cell": {"a": 9.436, "b": 7.278, "c": 12.268, "beta": 115.56}, "sites": [["Mn", "2a", 0, 0, 0], ["C", "4e", 0.3597, 0.0734, 0.83], ["C", "4e", 0.3842, 0.7386, 0.8497], ["C", "4e", 0.3852, 0.0606, 0.1039], ["C", "4e", 0.4542, 0.5833, 0.3571], ["O", "4e", 0.0084, 0.0934, 0.17], ["O", "4e", 0.0548, 0.7231, 0.0803], ["O", "4e", 0.1974, 0.9934, 0.4845], ["O", "4e", 0.2371, 0.7231, 0.8162], ["N", "4e", 0.2502, 0.045, 0.0696], ["N", "4e", 0.2822, 0.2048, 0.8088], ["N", "4e", 0.4738, 0.5884, 0.877], ["H", "4e", 0.0846, 0.6465, 0.3265], ["H", "4e", 0.1001, 0.1667, 0.2215], ["H", "4e", 0.1151, 0.6458, 0.0478], ["H", "4e", 0.1223, 0.7398, 0.1673], ["H", "4e", 0.1159, 0.0885, 0.4523], ["H", "4e", 0.2004, 0.5677, 0.9143], ["H", "4e", 0.4184, 0.0339, 0.367], ["H", "4e", 0.4065, 0.0889, 0.5836]], "relaxed_in": "r²SCAN+rVV10", "starting_structure": "a measured one from the Crystallography Open Database"}, "ground_state": {"method": "r²SCAN+rVV10", "program": "dft", "energy_above_hull_meV_per_atom": 167, "band_gap_eV": 2.84, "magnetic_order": "ferromagnetic", "kind_of_order_is_decided_in_this_method": false}, "notes_on_the_results": {"notes": ["The valence top is in the majority spin, and the conduction bottom in the other.", "The remaining notes are on the crystal's structure and ground state.", "Its volume ends 7% smaller than in the measured structure from which it began. The calculation leaves out thermal and zero-point expansion.", "The magnetic order is undecided, since the lowest states are too close to rank with confidence. The spins lie 7.1 Å or more apart and hardly couple, so they would be paramagnetic at all but the lowest temperatures."], "on_the_method": {"known_error": "We have no test on such salts of divalent manganese, and in our tests on ten ionic halides without moments, to which it gave 4 to 6 eV, HSE06 was 1.1 to 2.6 eV narrower than the measured band gap."}}, "run_times": {"this_property": ["HSE06 single point with band energies (78 atoms, 12 k-points, bands at 7 k-points, spin-polarised): 1.8 min on 32 vCPUs (Intel Xeon)."]}}